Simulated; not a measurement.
{"fragment": "SiH4", "formula": "SiH4", "covered_by": "CH2CHCH2*, 4 in the cell, or 3.4 a nm²", "face": "CoSi(100)", "about": "Part of a network of reactions for the thermal atomic layer deposition of CoSi on itself. The slab was cut from the crystal at rev-vdW-DF2's lattice (a = 4.419 Å), and is 7.5 Å thick, with its lowest 50% of atoms held and Co and Si outermost. In rev-vdW-DF2 it had the lowest surface energy, by only 1 to 3%, of 29 endings of 6 low-index faces that aren't polar, each in its smallest cell, at chemical potentials midway between those of the film's equilibria with its two neighbouring solids. In rev-vdW-DF2's tests of this slab with Cl, CO and an adatom, a finer k-mesh than the energies' moved an energy of adsorption by up to 0.008 eV (0.5%), a wider cell (where the site was the same) by 0.005 eV (0.3%), and more held layers by 0.01 eV (0.7%), where the percentages are of those energies' mean size. The clean slab has no moment in rev-vdW-DF2, but r²SCAN+rVV10 has a magnetic state that is 20 meV an atom lower, which isn't used.", "method": "Plane-wave PAW DFT in our DFT code. rev-vdW-DF2 made the structures and vibrations, from starts that learned potentials proposed, and r²SCAN+rVV10, optB88-vdW and RPBE are single points on those structures. optB88-vdW is close kin to rev-vdW-DF2, so their agreement shows little. RPBE has no dispersion, so it binds large fragments too weakly, to the slab and to each other. A star marks what is adsorbed. Energies are electronic, with no zero-point energy unless they say so. PET-MAD ran with D3 dispersion. The slab is Co48Si48, with its lowest 48 atoms held, in a cell of 1.17 nm² by 25 Å, with a dipole correction. Its k-mesh is 2×2 shifted for structures and 3×3 for energies, which are extrapolated from a Gaussian smearing of 0.2 eV. Each energy had a search for lower electronic states. rev-vdW-DF2's also tested for a magnet, and the other methods have spin only where it found one. In a bond or a structure the slab's atoms are marked (s) and the layer's (l), and z is from the slab's highest atom under the layer alone. Atoms count as bonded within 1.22 times the sum of their covalent radii plus 0.1 Å, and hollows of different stacking aren't told apart. Wavenumbers are with the slab held still, so by the reduced mass the stretch of a bond to one of its atoms is too low, by up to about half where that atom is much the lighter. The layer is held still too, so the stretch of a heavy atom's bond to one of its light atoms can be several times too low. The layer's copies are spectators, and whatever the equation names is added to them. Every structure has that same count, which stay whole on the slab but are arranged anew, and its energy is taken against the layer alone, as its own search arranged it, which needn't be the lowest way. What is added can squeeze the spectators into the rest of a small cell, which can cost more than on a wide face at this coverage. Only a metal atom that is added, bare or in a complex, may bond to spectators, and not if one of its ligands is their like. Any other bond to one counts as another species, and so as another step. Whether such a layer would form, or last at a process's temperature, isn't tested here.", "the_layer_alone_in_rev-vdW-DF2": {"copies_by_their_bonds": {"C to 1 Co (×2); C to 1 Si": 4}}, "known_errors": ["Against 9 binding energies of H, O and small molecules on Ru, Rh and Ir, derived from measurements, the mean absolute error was 0.33 eV (29% of the mean size) in rev-vdW-DF2, 0.49 (43%) in r²SCAN+rVV10, 0.33 (29%) in optB88-vdW and 0.29 (25%) in RPBE. In rev-vdW-DF2, all of them were too strong. RPBE's error is mostly that of NH₃ and two alkanes, which it binds too weakly or not at all. In rev-vdW-DF2, 7 differences between them of over 0.2 eV (0.61 on average) were 25% off, and 100% had the right sign. So rev-vdW-DF2 missed our pass mark (0.2 eV and 25%, with differences under 50% off and 85% right in sign). Trends between faces are barely tested. No measured case had a halogen, a precursor or a large ligand, or was on Mo or a compound.", "That check is of clean faces. Among spectators only two values were checked, water's binding among O on Ru and CO's barrier to burning among O on Rh (with 0.44 of a layer, against the measured 0.5), and the mean absolute error was 0.18 eV (20% of the mean size) in rev-vdW-DF2, 0.33 (37%) in r²SCAN+rVV10, 0.18 (21%) in optB88-vdW and 0.27 (30%) in RPBE. These are too few for a pass.", "A lower arrangement may exist. A fragment that is no step's reactant has seldom had such a start.", "Of 161 random states and tops on covered faces, a search twice as long from another seed found one lower by over 0.1 eV for 29 (18%), by 1.12 eV at most, and only a higher one for 25. It found one for 1 of the 2 that had none.", "In 14 random cases with no spin in the narrower cells, VASP's r²SCAN+rVV10 gave the saddles' heights over their two ends within 0.008 eV of this program's on average (1.0% of their mean size), and 0.04 eV at worst."], "search": "The learned potential PET-MAD relaxed 56 starts, and then 32 changes to the lowest. The starts brought the free molecule down onto the layer or into a hole in it, or took its poses from the clean face, so a lower form may lie behind a barrier. Some were set aside, as it broke up (6 starts). Another learned potential relaxed the lowest again. DFT relaxed 5 of the proposed structures.", "reaction": "SiH4(g) → SiH4*", "its_energy_eV": {"covered": {"rev-vdW-DF2": -0.77, "r²SCAN+rVV10": -1.04, "optB88-vdW": -0.7, "RPBE": 0.23, "range": "1.27 eV, 185% of their mean size (0.34 eV without RPBE)", "signs": "differ, but only by RPBE's"}, "clean": {"rev-vdW-DF2": -1.07, "r²SCAN+rVV10": -1.32, "optB88-vdW": -0.95, "RPBE": -0.51}}, "rise_from_the_clean_face_eV": {"rev-vdW-DF2": 0.3, "r²SCAN+rVV10": 0.28, "optB88-vdW": 0.26, "RPBE": 0.74, "range": "0.48 eV, 122% of their mean size (0.04 eV without RPBE)", "signs": "agree"}, "entrance": "PET-MAD pressed the molecule through the layer onto the slab and lifted it off in several ways, and DFT relaxed only the highest point of the lowest one or two, with the height of its centre held and springs that keep its bonds from stretching far, which can raise it. A point whose layer then moved by over 0.8 Å is passed over, so the easiest way in may be lower. It lay 3.8 Å from the slab, and at -0.20 eV against the free molecule in rev-vdW-DF2. So no clear barrier over the gas was seen, but the potential may hide one further in. The layer moved by up to 0.3 Å in that relaxation, so a point further in may lie higher.", "in_rev-vdW-DF2": {"bonded": "Si to 1 Co and 1 Si; H to 1 Co", "bonded_on_the_clean_face": "Si to 1 Co and 1 Si; H to 1 Co; H to 1 Si", "bonds_to_the_slab_Å": {"Si1–Co(s)": [2.3], "Si1–Si(s)": [2.66], "H5–Co(s)": [1.5]}, "own_bonds_Å": {"Si1–H2": 1.5, "Si1–H3": 1.5, "Si1–H4": 1.53, "Si1–H5": 1.84}, "bader_charge_e": -0.12, "bader_charges_e": {"Si1": 2.11, "H2": -0.66, "H3": -0.64, "H4": -0.64, "H5": -0.29}, "work_function_eV": {"the_layer_alone": 4.07, "with_it": 4.24}, "wavenumbers_cm-1": "108 156 222 258 458 477 583 813 888 913 921 1893 1923 2102 2108", "to_the_nearest_spectators_Å": ["H2–H(l) 2.20", "H2–H(l) 2.77", "Si1–H(l) 2.90"], "structure_Å": "Si1 0.00 0.00 1.98; H2 1.30 0.47 2.56; H3 -1.06 0.22 3.01; H4 0.18 -1.52 2.07; H5 -0.35 1.60 1.13; Si(s) 0.43 -1.33 -0.28; Co(s) -0.46 0.80 -0.14; H(l) 1.99 2.52 2.18; H(l) 4.02 0.79 2.14; H(l) -2.22 -1.86 2.00"}, "doubts": ["Some of these results are doubtful; see the notes after them."], "notes_on_the_results": {"doubts": ["On PET-MAD 6 of 56 starts of SiH4* broke up, so it may split where it reaches the slab, as most of those starts put it in a ready hole in the layer. Its state is only the lowest that stayed whole.", "On PET-MAD 7 of 32 starts of SiH4* on the clean face broke up, so it may split as it lands. Its state is only the lowest that stayed whole."]}, "run_times": ["a search for a fragment's layers with the learned potential PET-MAD (176 atoms): 5,891 s on 16 vCPUs (AMD EPYC).", "anneals by molecular dynamics, and relaxations with a learned potential, and not DFT (128 atoms): 136 s on one shared H100.", "relaxations with a learned potential, and not DFT, 2 runs (128 to 133 atoms): 2 s each on one shared H100.", "rev-vdW-DF2 relaxation of a slab in our DFT code, 10 runs (128 to 133 atoms): 104 to 892 s each on 16 vCPUs (AMD EPYC, Intel Xeon).", "rev-vdW-DF2 single point on a slab in our DFT code, with a search for lower electronic states, 6 runs (128 to 133 atoms): 39 to 891 s each on 16 vCPUs (AMD EPYC, Intel Xeon).", "a search for a fragment's poses with the learned potential PET-MAD (101 atoms): 378 s on 16 vCPUs (AMD EPYC).", "a search for a fragment's poses among spectators with the learned potential PET-MAD (133 atoms): 1,628 s on 16 vCPUs (Intel Xeon).", "r²SCAN+rVV10 single point on a slab in our DFT code, with a search for lower electronic states, 4 runs (128 to 133 atoms): 236 to 395 s each on 16 vCPUs (AMD EPYC, Intel Xeon).", "optB88-vdW single point on a slab in our DFT code, with a search for lower electronic states, 4 runs (128 to 133 atoms): 51 to 259 s each on 16 vCPUs (AMD EPYC, Intel Xeon).", "RPBE single point on a slab in our DFT code, with a search for lower electronic states, 4 runs (128 to 133 atoms): 54 to 80 s each on 16 vCPUs (AMD EPYC, Intel Xeon).", "rev-vdW-DF2 force constants of an adsorbate by finite differences in our DFT code (133 atoms): 1,466 s on 16 vCPUs (Intel Xeon).", "rev-vdW-DF2 relaxation with a molecule's height held in our DFT code, with the learned potential PET-MAD choosing the steps, 2 runs (133 atoms): 163 to 172 s each on 16 vCPUs (Intel Xeon)."]}